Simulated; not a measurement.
{"formula": "RbFeOsP2", "space_group": "I-4m2", "property": "Bader charges", "method": {"name": "r²SCAN, with Bader's analysis of the density", "program": "our DFT code", "known_error": "In our tests on over 100 crystals, our DFT code's and VASP's mean charges of an element differed by 0.01 e in the median, and by about 0.3 e at most, in perchlorates, where our DFT code's match a calculation with all the electrons."}, "notes": ["A Bader charge is not an oxidation state: in a salt it's usually smaller, and in an alloy it also counts how the atoms share the space.", "Our own script averages the atoms' charges, and gives any maximum of the density on a bond between two like atoms of a non-metal or metalloid to those atoms.", "Electrons between the atoms, as in an electride, count as an atom's unless the density has a maximum there.", "The values leave out spin–orbit coupling.", "The remaining notes are on the crystal's structure and ground state.", "r²SCAN can give a metal moments that are too large, or that the real one lacks, and can choose the wrong order."], "values": {"mean_charges_e": {"Rb": 0.78, "Fe": 0.55, "Os": -0.16, "P": -0.59}, "mean_basin_volumes_Å3": {"Rb": 25.4, "Fe": 11.4, "Os": 19.5, "P": 22.9}}, "structure": {"cell": {"a": 3.804, "c": 14.13}, "sites": [["Rb", "2a", 0, 0, 0], ["Fe", "2c", 0, 0.5, 0.25], ["Os", "2d", 0, 0.5, 0.75], ["P", "4e", 0, 0, 0.3428]], "relaxed_in": "r²SCAN", "starting_structure": "a calculated one from the Open Quantum Materials Database"}, "ground_state": {"method": "r²SCAN", "program": "our DFT code", "energy_above_hull_meV_per_atom": 0, "magnetic_order": "antiferromagnetic"}, "run_times": {"this_property": ["Our DFT code, r²SCAN single point with Bader charges (10 atoms, 480 k-points, spin-polarised): 49 s on 16 vCPUs (Intel Xeon)."]}}